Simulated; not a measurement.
{"formula": "AgCdBr3", "space_group": "P2_1/m", "property": "refractive index and optical absorption", "method": {"name": "r²SCAN+rVV10 by independent particles, moved to HSE06's gap, without excitons, local fields, phonons or spin–orbit coupling", "program": "dft", "known_error": "In our tests on 54 crystals with direct gaps over 1.2 eV, it missed the refractive index measured below the gap by 3% on average, while Abbe numbers were about a quarter too high, and absorption near the edge was often only half the measured."}, "notes": ["The onsets share the error of HSE06's gap. In our tests on 80 compounds of Cu or Ag, HSE06 missed the measured gap by 0.35 eV on average, and was usually too narrow.", "The remaining notes are on the crystal's structure and ground state.", "r²SCAN+rVV10 puts Cu's and Ag's filled d levels too high, so such a compound's gap is typically 1 to 2 eV too narrow, and can close."], "caution": "The crystal's structure or ground state is in some doubt; see the notes after the results.", "values": {"refractive_index_at_long_wavelengths": 2.07, "electronic_permittivity": 4.3, "refractive_index_at_589_nm": 2.15, "refractive_index_at_589_nm_by_polarisation": {"along b": 2.13, "at 32° from a": 2.14, "at 43° from c": 2.17}, "birefringence_at_long_wavelengths": 0.033, "birefringence_at_589_nm": 0.041, "abbe_number": 19, "onset_of_direct_absorption_at_1_per_μm_eV": 3.41, "onset_above_band_gap_eV": 0.72, "onset_of_direct_absorption_at_10_per_μm_eV": 4.14, "direct_absorption_at_589_nm_per_μm": 0, "efficiency_of_an_ideal_solar_cell_0.5_μm_thick_by_direct_absorption_percent": 2.7}, "structure": {"cell": {"a": 6.867, "b": 4.06, "c": 9.881, "beta": 100.33}, "sites": [["Ag", "2e", 0.2118, 0.25, 0.4717], ["Cd", "2e", 0.3626, 0.25, 0.8376], ["Br", "2e", -0.0095, 0.25, 0.6858], ["Br", "2e", 0.5366, 0.25, 0.3382], ["Br", "2e", 0.7374, 0.25, -0.0067]], "relaxed_in": "r²SCAN+rVV10", "starting_structure": "a calculated one from the Alexandria database"}, "ground_state": {"method": "r²SCAN+rVV10", "program": "dft", "energy_above_hull_meV_per_atom": 30, "magnetic_order": "none"}, "notes_on_the_results": {"notes": ["Every transition is moved up by 0.74 eV, which makes the least direct gap 2.78 eV, as in HSE06. The band gap in HSE06 is 2.69 eV, and without phonons nothing is absorbed between the two.", "The transition across r²SCAN+rVV10's least direct gap, at Γ, is forbidden or nearly so: its Kane energy 2|p|²/m is under 0.01 eV. The first transition at that point whose mean Kane energy is 1 eV or more lies 0.78 eV higher.", "Direct absorption that is under 1 per μm, but can still matter in a thick piece, begins at the least direct gap of 2.78 eV.", "Some polarisation reaches 1 per μm at 3.19 eV, and at 3.49 eV all of them do, a spread of 0.30 eV. The first polarisation lies at 50° from a and the last at 17° from c, 68° apart.", "Up to 10 eV, the mean ε₂, smoothed by 0.1 eV, has peaks of 2.7 at 4.5 eV and 6.4 at 7.2 eV.", "Sunlight (AM1.5G) offers 4.1 mA/cm² above the band gap of 2.69 eV, of which a film 500 nm thick on a mirror, with no reflection at its front, absorbs 1.3 by direct transitions. With only the radiative loss of a perfect absorber with that gap, a film's efficiency would be 2.7%.", "The remaining notes are on the crystal's structure and ground state.", "The crystal's relaxation moved far from the starting structure."]}, "run_times": {"this_property": ["HSE06 single point with band energies (10 atoms, 36 k-points, bands at 4 k-points): 28 s on 16 vCPUs (Intel Xeon).", "r²SCAN+rVV10 single point with independent-particle optics (10 atoms, 60 k-points, 30-point k-mesh for the optics, 109 bands, k·p interpolation between the k-points): 1.8 min on 4 vCPUs (Intel Xeon).", "r²SCAN+rVV10 single point with independent-particle optics (10 atoms, 60 k-points, 1 k-point for the optics, 19 empty bands): 52 s on 4 vCPUs (Intel Xeon).", "Together these used 18 vCPU-minutes."]}}